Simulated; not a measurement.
{"formula": "LaAu9In2", "space_group": "R-3m", "property": "orbital make-up of the electronic states", "method": {"name": "r²SCAN, with Löwdin's projections of the states", "program": "our DFT code", "known_error": "In our tests on 61 crystals, our DFT code and VASP agreed within 0.05 eV on a centre and 1 point on a share nine times in ten, but another choice of orbitals often changes a share by 10 to 60% of itself, and typically moves a centre by 0.1 eV, or by 0.3 for an early metal's d and 0.7 for a metal's p."}, "notes": ["Our DFT code projects the states on free atoms' orbitals, made orthogonal by Löwdin's method, and our own script averages over energy, so counts and shares are approximate.", "A shell's centre is the mean energy of the middle 80% of its filled states, over all its element's atoms, and its marks are the means around their 10% and 90% points. Its count includes its share of the bonds, so a formally empty shell has one too.", "Energies are from the Fermi level, and states are counted down to −12 eV, or −17 for La 5d, In 5s and In 5p. A shell may have gaps between its marks, so its centre is a mean and needn't be a level. Weight in a distant band can pull a mark far out, and the centre too.", "Densities of states are of both spins, and are converged to about 5%, except beside narrow peaks and in dips. Those at the Fermi level are averaged over about 0.1 eV, so beside a steep edge they take in its tail.", "The rest of the states lies in shells that aren't named, such as most elements' outer s, or in no orbital, as between the atoms. Most metals' empty p shells aren't projected on, so their neighbours' counts and shares take in part of that weight.", "The d shell of La is wide enough to take in part of the neighbours' states, so its weight in the filled states and at the Fermi level can be too high.", "The f shell of La is empty in the free atom, so its count is mixed in from other states, and its weight in the filled states and at the Fermi level depends much on the projection.", "These states are calculated without spin–orbit coupling, which would split Au 5d and In 5p."], "structure": {"cell": {"a": 5.64, "c": 26.958}, "sites": [["La", "3a", 0, 0, 0], ["Au", "3b", 0, 0, 0.5], ["Au", "6c", 0, 0, 0.3334], ["Au", "18h", 0.1644, 0.8356, 0.248], ["In", "6c", 0, 0, 0.1451]], "relaxed_in": "r²SCAN", "starting_structure": "a calculated one from the Alexandria database"}, "values": {"filled_shells": {"La 5d": {"electrons_per_atom": 2.0, "centre_eV": -3.34, "lower_mark_eV": -6.7, "upper_mark_eV": -0.2}, "La 4f": {"electrons_per_atom": 0.2, "centre_eV": -2.46, "lower_mark_eV": -5.8, "upper_mark_eV": -0.2}, "Au 5d": {"electrons_per_atom": 9.7, "centre_eV": -4.68, "lower_mark_eV": -6.5, "upper_mark_eV": -2.8}, "In 5s": {"electrons_per_atom": 1.5, "centre_eV": -4.93, "lower_mark_eV": -8.2, "upper_mark_eV": -1.4}, "In 5p": {"electrons_per_atom": 2.1, "centre_eV": -3.6, "lower_mark_eV": -7.4, "upper_mark_eV": -0.4}}, "states_at_the_fermi_level_per_eV_per_atom": 0.42, "mean_states_per_eV_per_atom_in_ranges_from_the_fermi_level": {"−1.5 to 0 eV": 0.33, "−0.3 to 0 eV": 0.45, "0 to 0.3 eV": 0.49, "0 to 1.5 eV": 0.78}, "shares_at_the_fermi_level_percent": {"In 5p": 21, "Au 5d": 20, "La 5d": 18, "In 5s": 6, "La 4f": 3, "the rest": 32}, "states_at_the_fermi_level_per_eV_per_atom_of_its_element": {"La 5d": 0.91, "La 4f": 0.14, "Au 5d": 0.11, "In 5s": 0.15, "In 5p": 0.52}}, "ground_state": {"method": "r²SCAN", "program": "our DFT code", "energy_above_hull_meV_per_atom": 100, "magnetic_order": "none"}, "notes_on_the_results": {"notes": ["Within 1.5 eV of the Fermi level the density of states, per eV and atom and averaged over about 0.1 eV, is highest (4.07) at the upper end of that range. Within 1.5 eV of the Fermi level it is lowest (0.10) at the lower end of that range."]}, "run_times": {"this_property": ["Our DFT code, r²SCAN single point with density of states (12 atoms, 8×8×8 k-mesh, 14×14×14 k-mesh for the density of states): 1.7 min on 16 vCPUs (Intel Xeon)."]}}